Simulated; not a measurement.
{"material": "amorphous Si₅₁Sr₃₀Zr₁₉ oxynitride with 19% N", "nominal_atomic_percent": {"N": 11.56, "O": 49.27, "Si": 19.98, "Sr": 11.75, "Zr": 7.44}, "how_its_cells_were_made": "The learned potential PET-MAD-S 1.6 cooled 6 melts of about 102 atoms (starting temperature 3800 to 4400 K) at 83 to 97 K/ps, with its pressure corrected to DFT's, to 45% of their starting temperature, and then to 300 K in a few ps. VASP, in r²SCAN+rVV10 without spin, then relaxed each glass's atoms and volume at 0 K. Springs kept the hot anions from pairing. So fast a quench leaves more disorder than a real glass has, and the composition may really crystallise or unmix.", "cell": "Number 5 of 6. One cell's values scatter about the glass's.", "atoms_in_the_cell": {"N": 12, "O": 50, "Si": 21, "Sr": 12, "Zr": 7}, "structure": {"method": "A learned potential's quench, last relaxed in r²SCAN+rVV10 by our DFT code.", "cubic_cell_side_angstrom": 11.338, "positions_angstrom": {"N": [[7.42, 9.79, 3.49], [9.28, 2.68, 0.41], [5.94, 7.2, 8.65], [7.49, 6.83, 3.37], [9.12, 7.85, 7.93], [11.22, 9.74, 7.07], [8.04, 4.96, 1.39], [10.78, 5.65, 8.78], [5.95, 5.0, 6.93], [2.48, 5.15, 9.21], [5.43, 5.24, 2.08], [5.35, 2.52, 5.62]], "O": [[3.57, 3.81, 3.75], [9.08, 1.42, 9.32], [1.33, 2.62, 3.4], [0.57, 3.15, 10.26], [2.01, 11.26, 6.99], [3.53, 4.02, 6.87], [10.96, 1.13, 6.63], [8.12, 2.35, 6.17], [10.26, 9.98, 3.23], [8.09, 10.65, 8.08], [5.37, 9.94, 8.73], [0.6, 0.52, 9.5], [3.02, 8.51, 8.8], [2.39, 1.57, 11.05], [8.8, 8.56, 1.14], [3.16, 10.84, 9.62], [1.06, 11.12, 2.05], [1.08, 4.43, 6.96], [1.34, 5.24, 2.95], [2.98, 8.59, 5.43], [9.68, 8.12, 5.26], [10.39, 1.15, 3.27], [2.64, 8.03, 2.86], [0.84, 11.03, 4.69], [5.27, 2.63, 8.34], [6.72, 7.13, 0.64], [2.55, 3.59, 1.28], [0.45, 9.18, 10.2], [4.32, 1.56, 1.67], [7.21, 1.62, 3.74], [10.86, 4.77, 1.11], [4.28, 6.61, 4.6], [10.12, 5.0, 6.07], [7.58, 8.91, 10.25], [2.27, 2.44, 8.43], [8.12, 5.42, 8.44], [1.26, 6.48, 0.54], [4.48, 3.15, 10.91], [8.05, 0.32, 0.27], [5.0, 8.94, 3.61], [5.37, 10.98, 5.16], [9.07, 6.73, 10.53], [6.87, 2.35, 10.49], [8.88, 11.12, 5.59], [0.22, 7.11, 6.71], [5.98, 4.75, 9.72], [6.5, 8.73, 6.0], [4.33, 8.92, 11.12], [7.11, 4.08, 4.34], [10.86, 7.11, 2.61]], "Si": [[5.11, 3.57, 6.9], [10.3, 8.31, 6.78], [0.55, 11.13, 6.33], [8.06, 7.77, 11.27], [6.48, 5.66, 8.4], [0.41, 6.03, 1.86], [9.32, 4.24, 0.85], [9.29, 6.46, 8.92], [2.34, 4.03, 7.96], [4.08, 9.48, 9.62], [5.67, 3.17, 9.82], [6.93, 6.06, 1.98], [11.19, 5.54, 7.12], [3.48, 2.39, 0.6], [6.95, 2.61, 5.05], [8.38, 1.66, 10.76], [2.22, 3.85, 2.89], [1.43, 1.86, 9.71], [3.7, 8.07, 4.08], [6.11, 9.63, 4.66], [0.03, 11.17, 3.26]], "Sr": [[4.49, 6.34, 11.02], [10.92, 2.99, 5.07], [6.34, 9.92, 1.03], [6.62, 2.88, 1.7], [0.26, 1.98, 1.18], [0.79, 8.26, 4.48], [9.62, 10.26, 10.11], [8.02, 6.07, 5.72], [1.91, 9.12, 0.83], [3.73, 1.14, 4.03], [4.4, 0.36, 7.35], [3.86, 6.96, 7.09]], "Zr": [[8.89, 8.22, 3.21], [1.44, 9.97, 8.76], [0.82, 5.18, 10.26], [8.98, 0.86, 7.3], [7.01, 8.86, 8.06], [8.57, 0.09, 3.79], [5.2, 4.97, 4.02]]}}, "density": {"method": "The volume that VASP's r²SCAN+rVV10 gave after the learned potential's quench.", "known_error": "It was 4% from the measured density (root mean square) in 45 oxide glasses and dense films.", "g_per_cm3": 3.7}, "thermal_conductivity": {"method": "Calculated by the harmonic theory of Allen and Feldman, in r²SCAN+rVV10 without spin, by our plane-wave PAW DFT code. That relaxed the cell's atoms again at its volume, to 0.003 eV/Å, and found its force constants by perturbation theory, at 500 eV and Γ. They were interpolated to 4×4×4 wavevectors, with the long-ranged forces of the Born charges. A mode's diffusivity sums its couplings to the others by the heat flux, and we gave that sum's delta function a Gaussian's standard deviation of 1.2 meV, which is four spacings of the lower half of the modes. The modes have Bose–Einstein statistics, and the structure is frozen at every temperature. Anharmonicity, the long free paths of sound waves, any electrons' heat and a film's interfaces are left out.", "known_error": "It usually reads low, and it failed its check on films. For about 55 bulk oxide glasses at room temperature, it gave a median 0.8 of the measured value, and 0.65 to 1.1 for eight in ten. About a quarter of those were measured as diffusivities, which we multiplied by our own heat capacities. For 19 oxide and nitride films the median was 0.8 too, but that range was 0.5 to 1.6, and it predicted the changes between one laboratory's films no better than assuming none. In–Zn and In–Ga–Zn oxides read 0.45 to 0.75, and no oxide of Hf or Zr could be checked. Other temperatures are nearly unchecked, and the cold values can be much lower still, as Si₃N₄'s was at 100 K.", "at_300_k_w_per_m_k": 0.643, "along_x_y_and_z_at_300_k_w_per_m_k": [0.732, 0.582, 0.615], "by_temperature_w_per_m_k": {"100 K": 0.38, "150 K": 0.486, "200 K": 0.556, "250 K": 0.606, "300 K": 0.643, "400 K": 0.694, "500 K": 0.726, "600 K": 0.746}}, "dielectric_response": {"method": "Perturbation theory in r²SCAN+rVV10 by our DFT code, on a shifted 2×2×2 mesh, with the ions' part from the harmonic modes at Γ. One soft mode can dominate that part in a cell.", "known_error": "These weren't themselves checked against measurements. In 356 oxide cells both constants were a median 2% above those of a method in VASP, whose static constant erred by about 25% against measured oxides. That one was 1.6 to 1.8 times too high for five of nine films with much La or Zr, and only 0.4 to 0.6 of the four highest measured constants, those of Nb₂O₅, SrTa₂O₆, LaLuO₃ and a bismuth borate.", "electronic_dielectric_constant": 3.2, "static_dielectric_constant": 10.5, "mean_born_charges_e": {"N": -2.34, "O": -1.98, "Si": 3.16, "Sr": 2.49, "Zr": 4.4}}, "run_times": ["r²SCAN+rVV10 relaxation, perturbation theory with a field and Allen–Feldman sums in our DFT code (102 atoms): 517 s on 16 vCPUs (AMD EPYC)."]}